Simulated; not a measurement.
{"formula": "Li4PtTiO6", "space_group": "C2", "property": "band gap", "method": {"name": "HSE06, without phonons or spin–orbit coupling, but for the values that name the coupling", "program": "dft", "known_error": "We have no test on such crystals, and in our tests on nine compounds of Pd, Pt or Ir without moments, none an oxide, fluoride or chloride, HSE06 missed the measured gap by 0.3 eV on average, either way."}, "notes": ["If this gap lies between the filled and the empty d levels of Pt, excitations within that shell can absorb light far below it.", "HSE06's band edges were sought on its k-mesh, at points where the ground state's bands lie at or near their edges, and where its own levels pointed to a narrower gap. So a place that symmetry doesn't fix is usually taken from those bands, and is only rough.", "The change that spin–orbit coupling makes to the gap is from HSE06 made self-consistent with it.", "Coordinates of k are in the reciprocal axes of the conventional cell."], "values": {"band_gap_eV": 3.99, "gap_type": "indirect", "valence_top_at": "zone-boundary point k = (0, 1, 0)", "conduction_bottom_at": "near k = (0.25, 1, 0.29)", "least_direct_gap_eV": 4.17, "least_direct_gap_at": "near k = (0.25, 1, −0.04)", "band_gap_with_spin_orbit_eV": 3.91, "least_direct_gap_with_spin_orbit_eV": 3.97}, "structure": {"cell": {"a": 5.071, "b": 8.776, "c": 5.113, "beta": 109.34}, "sites": [["Li", "2a", 0, 0, 0], ["Li", "2a", 0, 0.319, 0], ["Li", "2a", 0, 0.6524, 0], ["Li", "2b", 0, 0.1582, 0.5], ["Pt", "2b", 0, 0.4911, 0.5], ["Ti", "2b", 0, 0.825, 0.5], ["O", "4c", 0.2307, 0.662, 0.7358], ["O", "4c", 0.2421, 0.8295, 0.2679], ["O", "4c", 0.2455, 0.9815, 0.7336]], "relaxed_in": "r²SCAN", "starting_structure": "a calculated one from the Open Quantum Materials Database"}, "ground_state": {"method": "r²SCAN", "program": "dft", "energy_above_hull_meV_per_atom": 15, "band_gap_eV": 2.63, "band_gap_with_spin_orbit_eV": 2.55, "magnetic_order": "none"}, "run_times": {"this_property": ["HSE06 single point with band energies, 2 runs (12 atoms): 13 s (36 k-points, bands at 4 k-points) and 21 s (84 k-points, bands at 10 k-points) on 16 vCPUs (Intel Xeon).", "HSE06+SOC single point with band energies (12 atoms, 36 k-points, bands at 4 k-points): 1.8 min on 16 vCPUs (Intel Xeon).", "Together these used 38 vCPU-minutes."]}}